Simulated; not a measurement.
{"material": "amorphous SiO₂/largely crystalline HfO₂ with an oxide layer of 75% V and 25% Ca", "family": "dipole layers between amorphous silica and largely crystalline hafnia", "design": {"dopant": "Ca", "codopant": "V", "share": 75}, "added_cations_1e14_per_cm2": {"Ca": 1.81, "V": 5.44}, "method": "Learned potentials made this structure. NEP89 quenched the two films, and PET-MAD relaxed them, and then, with every mass set to 25 u, melted the middle of the stack at 5000 K, held it at 3200 K for 4.5 ps, cooled it to 1400 K in 9 ps and then to 100 K, and relaxed it. r²SCAN at 500 eV (PAW, Γ point, dipole correction) then relaxed it for up to 12 steps, towards 0.12 eV/Å. Atoms tagged 0 stayed where the potentials put them, and those tagged 2 moved as one body. The undoped stacks' and crystalline oxides' values were calculated beforehand in the DFT code, with the same PAW files. A threshold shift is the vacuum step of a blank, which is the same stack with a layer of HfO₂, less this stack's.", "check_against_measurements": "This method missed its check: for six elements, differences between mean shifts were 0.32 V off, where 0.25 was allowed and predicting no change gives 0.44. That supports a large change's direction, and not its size. The other quantities are unchecked. No measured shift was compared for Ca. No measured shift was compared for V.", "limits": "There is no silicon channel, gate metal or fixed charge, and the layer was put at the interface by hand. The potentials have no explicit long-range electrostatics. PET-MAD's energies favour large dipoles more than r²SCAN's do, so it probably exaggerates differences between layers. The slab's free faces can set its gap. The melt's height is fixed by an assumed volume for each oxide, which the added thickness mostly repeats.", "note": "This is one small glass. Its step scatters from glass to glass by 0.6 to 1.2 V, depending on the layer, so only the mean of many is a prediction. A state's shares are as the DFT code divides it among the atoms, and another division would give other shares.", "zero_of_the_shifts": "The blank only adds HfO₂ to HfO₂, which should shift nothing, yet its vacuum step lies 0.26 ± 0.05 V from that of the stack with no layer, for an unknown cause. So the zero of these shifts is unsure by about that much, and those from the blank were mostly more negative than the measured ones.", "threshold_shift_of_all_cells_V": {"mean": -0.392, "standard_error": 0.072, "cells": 125, "mean_from_the_stack_with_no_layer": -0.116}, "r2SCAN": {"vacuum_step_hafnia_less_silica_eV": -1.913, "slab_gap_eV": 1.874, "highest_filled_state_shares": {"O": 0.94, "Si": 0.04, "Hf": 0.0, "Ca": 0.02, "V": 0.0}, "lowest_empty_state_shares": {"O": 0.23, "Si": 0.0, "Hf": 0.03, "Ca": 0.0, "V": 0.74}, "threshold_shift_V": 0.32, "largest_force_left_eV_per_angstrom": 0.303, "dopants": {"Ca": {"effective_coordination_number": 4.75, "oxygen_bond_angstrom": 2.33, "share_of_its_oxygens_on_Si": 0.2, "share_of_its_oxygens_on_Hf": 0.4}, "V": {"effective_coordination_number": 3.87, "oxygen_bond_angstrom": 1.723, "share_of_its_oxygens_on_Si": 0.14, "share_of_its_oxygens_on_Hf": 0.59}}, "Si_O_Si_bridges": 45, "oxygens_on_one_Si": 6, "O_O_bonds": 0}, "structure_from_the_learned_potentials": {"cell_angstrom": [10.5, 10.5, 30.0], "elements": "O O O Si O Si O Si O O O Si Si O Si O Si O O Si O O O Si Si O O O Si Si O Si O Si O Si O Si O Si O O Si O Si O O O O Si O O O O O O O O O O Si O Si O Si O O O O O Si O O O O O Hf O Hf Hf Hf Hf O O O O Hf O O Hf O O Hf O O Hf O O Hf O O O Hf O O O O Hf O Hf Hf O O O Hf O Hf O Hf O Hf O O Hf O O O O O O O O O O Hf Hf O Hf O Hf O O Hf O O Ca O O O V O O V Ca O V O O V O O O O O O V O O V", "tags": "0001011001011100000101101101110001101010100110110100101011000011010100011111211122112121222222122211211121212212221112121112222121121121221221121111111111111111111111111", "positions_angstrom": [[5.747, 2.725, 7.812], [1.735, 3.892, 5.843], [0.318, 4.396, 7.99], [6.517, 2.743, 9.256], [6.294, 5.914, 7.672], [4.958, 6.332, 12.932], [3.533, 2.832, 11.946], [0.259, 4.372, 6.362], [9.318, 0.576, 5.581], [0.734, 6.815, 12.618], [5.131, 6.697, 5.576], [10.193, 1.107, 11.782], [0.883, 4.938, 9.411], [2.073, 0.504, 20.2], [8.843, 1.992, 6.242], [10.344, 5.91, 5.959], [7.461, 5.685, 8.774], [9.013, 8.357, 6.221], [1.593, 8.544, 7.945], [6.475, 10.306, 10.576], [6.5, 4.325, 5.621], [5.684, 9.16, 9.723], [1.713, 4.439, 12.72], [5.953, 2.95, 6.223], [1.688, 7.815, 9.389], [7.616, 9.252, 11.108], [3.918, 0.04, 8.808], [10.239, 5.481, 10.454], [10.261, 6.877, 11.326], [4.222, 8.974, 9.115], [9.634, 3.344, 5.752], [9.035, 6.769, 6.423], [1.346, 0.962, 8.614], [2.001, 5.978, 13.166], [5.324, 4.897, 12.28], [6.416, 5.857, 6.042], [10.45, 10.14, 12.568], [2.049, 9.017, 6.463], [5.516, 3.155, 10.424], [10.226, 0.905, 8.644], [7.14, 6.623, 10.052], [4.352, 7.884, 7.915], [3.193, 3.701, 6.571], [1.851, 6.218, 9.139], [7.349, 7.629, 11.325], [0.735, 9.336, 5.605], [3.039, 8.411, 10.078], [4.95, 6.217, 14.532], [9.304, 1.963, 7.81], [5.05, 3.365, 11.939], [8.743, 6.346, 7.996], [9.842, 10.011, 7.918], [0.373, 8.015, 10.314], [4.4, 3.028, 5.658], [6.911, 1.165, 9.713], [3.531, 5.275, 7.052], [6.072, 7.382, 12.333], [3.38, 6.585, 12.519], [7.236, 1.981, 5.906], [2.794, 10.474, 6.57], [9.833, 9.723, 6.318], [7.792, 6.409, 5.468], [1.988, 3.229, 11.68], [1.118, 1.912, 11.934], [3.943, 6.858, 6.678], [9.87, 0.873, 10.201], [7.516, 4.09, 9.091], [8.796, 7.174, 11.92], [2.828, 7.73, 5.865], [3.059, 2.506, 7.693], [2.815, 0.906, 7.923], [5.506, 0.18, 11.857], [4.531, 10.465, 19.764], [1.65, 1.897, 16.249], [3.316, 10.181, 17.379], [2.259, 5.649, 20.481], [0.472, 5.654, 24.102], [2.281, 8.196, 20.818], [0.385, 1.618, 20.45], [3.852, 1.751, 20.284], [2.223, 8.318, 22.997], [7.471, 5.655, 24.102], [8.585, 8.758, 14.582], [0.178, 0.217, 17.98], [7.472, 6.907, 22.518], [5.655, 7.757, 20.945], [9.221, 8.318, 23.0], [5.608, 2.727, 20.859], [7.47, 4.183, 22.714], [5.718, 3.067, 23.004], [0.47, 9.433, 22.714], [9.22, 4.507, 24.529], [7.473, 0.402, 24.108], [7.469, 1.656, 22.526], [4.312, 0.707, 14.673], [0.471, 0.401, 24.108], [5.726, 9.755, 24.529], [2.221, 4.505, 24.531], [3.654, 1.58, 16.496], [7.991, 1.385, 19.044], [7.474, 9.436, 22.711], [3.839, 3.27, 15.474], [7.497, 2.991, 20.254], [6.83, 2.639, 15.902], [5.716, 1.699, 24.48], [0.299, 5.466, 18.922], [2.219, 6.947, 24.469], [0.596, 6.915, 20.221], [5.721, 6.95, 24.472], [3.97, 5.654, 24.1], [3.886, 6.874, 20.426], [3.968, 4.181, 22.712], [9.219, 9.753, 24.532], [9.223, 1.697, 24.48], [5.345, 9.438, 18.248], [8.874, 8.372, 17.262], [7.408, 7.096, 20.291], [2.218, 1.695, 24.483], [3.753, 5.146, 15.751], [5.718, 4.509, 24.526], [8.848, 10.004, 18.853], [3.939, 8.047, 18.753], [7.099, 9.099, 19.258], [2.219, 3.064, 23.007], [0.471, 6.906, 22.517], [3.971, 6.907, 22.516], [2.224, 9.752, 24.527], [10.096, 0.489, 15.122], [9.224, 6.948, 24.474], [9.253, 7.777, 20.652], [3.452, 2.585, 18.445], [0.471, 1.654, 22.525], [2.561, 5.36, 17.395], [6.605, 6.724, 18.423], [9.219, 3.066, 23.006], [2.004, 4.281, 18.987], [3.968, 1.656, 22.525], [5.724, 8.318, 22.998], [9.761, 0.016, 20.487], [3.973, 0.402, 24.107], [3.976, 9.434, 22.713], [5.419, 5.026, 16.947], [2.361, 9.468, 18.987], [0.471, 4.181, 22.715], [6.924, 0.319, 14.256], [0.85, 6.904, 16.662], [9.015, 1.923, 12.427], [1.715, 3.77, 10.162], [7.997, 0.216, 16.892], [7.068, 1.874, 17.299], [0.921, 8.132, 18.62], [9.331, 2.494, 16.651], [0.241, 1.752, 17.168], [8.49, 2.072, 14.435], [5.885, 2.523, 13.082], [10.2, 9.593, 14.243], [2.175, 2.96, 20.827], [9.374, 2.984, 20.922], [5.571, 0.832, 13.515], [0.781, 8.611, 15.004], [7.373, 5.058, 20.086], [2.084, 5.966, 14.792], [5.571, 0.984, 17.448], [6.247, 8.731, 16.448], [6.817, 3.39, 18.341], [6.013, 5.128, 18.479], [0.623, 2.714, 18.649], [4.619, 5.184, 19.488], [7.863, 9.115, 16.126]]}, "structure_after_r2SCAN": {"cell_angstrom": [10.5, 10.5, 30.0], "elements": "O O O Si O Si O Si O O O Si Si O Si O Si O O Si O O O Si Si O O O Si Si O Si O Si O Si O Si O Si O O Si O Si O O O O Si O O O O O O O O O O Si O Si O Si O O O O O Si O O O O O Hf O Hf Hf Hf Hf O O O O Hf O O Hf O O Hf O O Hf O O Hf O O O Hf O O O O Hf O Hf Hf O O O Hf O Hf O Hf O Hf O O Hf O O O O O O O O O O Hf Hf O Hf O Hf O O Hf O O Ca O O O V O O V Ca O V O O V O O O O O O V O O V", "tags": "0001011001011100000101101101110001101010100110110100101011000011010100011111211122112121222222122211211121212212221112121112222121121121221221121111111111111111111111111", "positions_angstrom": [[5.747, 2.725, 7.812], [1.735, 3.892, 5.843], [0.318, 4.396, 7.99], [6.496, 2.786, 9.251], [6.294, 5.914, 7.672], [4.93, 6.565, 12.751], [3.575, 3.08, 12.003], [0.259, 4.372, 6.362], [9.318, 0.576, 5.581], [0.693, 6.894, 12.59], [5.131, 6.697, 5.576], [10.278, 1.226, 11.737], [0.875, 4.974, 9.397], [2.349, 1.269, 20.09], [8.843, 1.992, 6.242], [10.344, 5.91, 5.959], [7.461, 5.685, 8.774], [9.013, 8.357, 6.221], [1.593, 8.544, 7.945], [6.506, 10.369, 10.577], [6.5, 4.325, 5.621], [5.664, 9.224, 9.773], [1.607, 4.507, 12.742], [5.953, 2.95, 6.223], [1.688, 7.838, 9.387], [7.696, 9.332, 10.99], [3.918, 0.04, 8.808], [10.223, 5.518, 10.436], [10.232, 6.924, 11.288], [4.227, 8.98, 9.116], [9.634, 3.344, 5.752], [9.035, 6.769, 6.423], [1.346, 0.962, 8.614], [1.973, 6.056, 13.108], [5.418, 5.105, 12.247], [6.416, 5.857, 6.042], [10.505, 10.24, 12.47], [2.049, 9.017, 6.463], [5.498, 3.266, 10.4], [10.226, 0.905, 8.644], [7.14, 6.656, 10.013], [4.352, 7.884, 7.915], [3.193, 3.701, 6.571], [1.847, 6.246, 9.134], [7.36, 7.729, 11.216], [0.735, 9.336, 5.605], [3.04, 8.423, 10.08], [4.957, 6.729, 14.338], [9.304, 1.963, 7.81], [5.088, 3.583, 11.906], [8.743, 6.346, 7.996], [9.842, 10.011, 7.918], [0.357, 8.054, 10.283], [4.4, 3.028, 5.658], [6.896, 1.233, 9.726], [3.531, 5.275, 7.052], [6.006, 7.608, 12.12], [3.329, 6.586, 12.348], [7.236, 1.981, 5.906], [2.794, 10.474, 6.57], [9.833, 9.723, 6.318], [7.792, 6.409, 5.468], [2.01, 3.339, 11.694], [1.248, 1.944, 11.886], [3.943, 6.858, 6.678], [9.872, 0.943, 10.194], [7.516, 4.09, 9.091], [8.766, 7.231, 11.877], [2.828, 7.73, 5.865], [3.059, 2.506, 7.693], [2.815, 0.906, 7.923], [5.674, 0.277, 11.945], [4.923, 11.262, 19.741], [1.993, 2.486, 16.07], [3.589, 10.88, 17.362], [2.502, 6.421, 20.443], [0.714, 6.424, 24.023], [2.49, 8.966, 20.729], [0.652, 2.396, 20.386], [4.14, 2.49, 20.216], [2.465, 9.088, 22.918], [7.713, 6.425, 24.023], [8.619, 8.932, 14.53], [0.501, 0.956, 17.826], [7.715, 7.677, 22.44], [5.878, 8.576, 20.851], [9.464, 9.088, 22.921], [5.868, 3.546, 20.781], [7.712, 4.953, 22.635], [5.961, 3.837, 22.925], [0.713, 10.203, 22.636], [9.462, 5.277, 24.45], [7.715, 1.172, 24.029], [7.712, 2.426, 22.448], [4.593, 1.134, 14.686], [0.714, 1.171, 24.03], [5.968, 10.525, 24.451], [2.464, 5.274, 24.453], [3.971, 2.217, 16.448], [8.283, 2.308, 18.921], [7.716, 10.206, 22.632], [4.231, 3.844, 15.373], [7.74, 3.89, 20.157], [7.183, 3.401, 15.816], [5.958, 2.469, 24.402], [0.562, 6.177, 18.862], [2.462, 7.717, 24.391], [0.82, 7.652, 20.159], [5.963, 7.72, 24.393], [4.212, 6.424, 24.021], [4.118, 7.646, 20.36], [4.21, 4.951, 22.633], [9.462, 10.523, 24.454], [9.465, 2.467, 24.402], [5.586, 10.143, 18.254], [9.101, 9.335, 17.141], [7.65, 7.949, 20.21], [2.461, 2.464, 24.404], [3.917, 5.694, 15.664], [5.961, 5.279, 24.447], [9.069, 10.9, 18.659], [4.12, 8.813, 18.705], [7.418, 9.912, 19.215], [2.461, 3.834, 22.928], [0.713, 7.676, 22.438], [4.214, 7.677, 22.438], [2.466, 10.522, 24.448], [9.926, 0.552, 15.012], [9.466, 7.718, 24.395], [9.513, 8.51, 20.635], [3.723, 3.307, 18.371], [0.713, 2.424, 22.446], [2.797, 6.032, 17.323], [6.768, 7.598, 18.349], [9.462, 3.836, 22.927], [2.319, 5.031, 18.974], [4.21, 2.425, 22.446], [5.966, 9.088, 22.919], [10.055, 0.792, 20.303], [4.216, 1.172, 24.029], [4.218, 10.204, 22.635], [5.617, 5.88, 16.833], [2.492, 10.191, 18.879], [0.714, 4.951, 22.636], [7.225, 0.724, 14.3], [0.971, 7.337, 16.676], [9.17, 2.124, 12.393], [1.738, 3.846, 10.172], [8.235, 1.154, 16.806], [7.27, 2.642, 17.24], [1.111, 8.807, 18.516], [9.905, 3.227, 16.309], [0.664, 2.531, 17.094], [8.769, 2.525, 14.387], [6.013, 2.747, 12.983], [10.222, 9.681, 14.11], [2.449, 3.725, 20.764], [9.619, 3.755, 20.84], [5.812, 1.1, 13.515], [0.888, 8.816, 14.894], [7.616, 5.928, 19.982], [2.144, 6.172, 14.716], [5.808, 1.736, 17.402], [6.537, 9.658, 16.415], [7.025, 4.253, 18.246], [6.221, 5.966, 18.358], [0.935, 3.49, 18.573], [4.813, 5.963, 19.367], [8.117, 9.946, 15.896]]}, "run_times": ["melt and quench of 2 cells with the learned potential PET-MAD, 64 runs (169 atoms): 3,159 to 12,857 s each on 4 vCPUs (AMD EPYC, Intel Xeon).", "r²SCAN relaxation, 128 runs (169 atoms): 112 to 1,063 s each on 16 vCPUs (AMD EPYC, Intel Xeon).", "HSE06 single point, 4 runs (169 atoms): 953 to 1,256 s each on 16 vCPUs (AMD EPYC, Intel Xeon)."]}